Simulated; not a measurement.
{"formula": "C", "crystal": "diamond", "space_group": "Fd-3m", "property": "how much a point defect lowers the lattice thermal conductivity", "of": {"defect": "Sb on C's site", "site": "8a (0.125, 0.125, 0.125)", "charge": 0, "unpaired_electrons": 1, "guest's_distance_from_that_site_in_r²SCAN_Å": 0.07, "masses_amu": {"Sb": 121.8, "C": 12.0}, "1e20_per_cm3_as_percent_of_the_atoms": 0.056}, "series": ["Defects on C's site in diamond, at a charge of 0, as scatterers of heat", "Sb on C's site in diamond, at each charge, as a scatterer of heat", "Sb on C's site in different crystals, at a charge of 0, as a scatterer of heat"], "method": {"programs": "VASP 6.6.1 for the forces, phono3py 4.13 for three-phonon scattering and the Boltzmann equation, FourPhonon 1.3 for four-phonon scattering, and our own scripts for the sum over the three lowest branches, isotope scattering (by Tamura's formula), relaxations, force constants and T-matrix", "steps": ["The defect's spin and starting structure were taken from a separate search of ours in VASP, among several structures.", "It was relaxed in r²SCAN in supercells of 64 and 216 sites, and from r²SCAN's structure in HSE06 and in PBEsol in 64, each at that method's own lattice constants, with its spin held. Since one k-point can distort a defect in the small supercell, r²SCAN relaxed it there with 4 symmetric ones, and the force that one alone then leaves was taken out of the other two methods' relaxations. Its distances and stretching constants are given for the large supercell in r²SCAN, and for the small one in the other two. ", "In each of those, force constants were calculated for the guest and its first neighbours, and for any far-moved or spin-bearing atoms and their neighbours, by moves of ±0.02 Å, with symmetry used for equivalent atoms. In r²SCAN's small supercell that was done for the nearest 17 atoms, out to about the second neighbours, and every method takes the outer ones' part from there. HSE06 and PBEsol take the change from the small supercell to the large one from r²SCAN. Further out, to about 7 Å, the change in the force constants comes from the defect's strain and the pure crystal's third-order constants.", "Each phonon's rate of scattering is the T-matrix's, which holds to all orders for one defect in an endless crystal (after Mingo and others, 2010). It's averaged over the defect's orientations, multiplied by the concentration, and added to the phonon's other rates. A rate that is given for a frequency is a weighted mean over the phonons within about 12% of it, each scaled to it as the fourth power (or within about 20% and as the square, for the pure crystal's). So near a sharp resonance it can be far from the rate at that very frequency. Mass and bonds interfere, so their separate parts don't add up to the whole. A resonance here is a frequency at which one scattering channel's phase shift rises through an odd multiple of π/2, where that channel scatters as strongly as it can. It may be sharp or very broad, and is counted only if the shift goes on by at least 0.1π before it falls back. The shifts are found with the crystal's spectrum smoothed over about 0.2% of its highest frequency, so a resonance that needs a sharper feature of that spectrum, such as a flat band's edge, isn't counted. In 200 tests on coarser grids of frequencies and wavevectors, 96% gave the same result within 3%. In the others the lowest resonance moved by up to 60%, or was found on only one grid.", "The pure crystal was relaxed in each method, at 0 K and with no thermal expansion. HSE06's was relaxed in r²SCAN with the hybrid's change in the forces and stress added, as found in a supercell of 64 atoms.", "Its harmonic force constants come from moving each atom by ±0.02 Å, in r²SCAN in a supercell of 216 atoms. HSE06's and PBEsol's are those, plus the method's own difference from r²SCAN in 64 atoms. Each supercell has one k-point, away from Γ, and a cutoff of 420 eV.", "Its third- and fourth-order constants were fitted to the forces in small, randomly shaken supercells, in r²SCAN and in PBEsol. HSE06 has no fit of its own. It takes r²SCAN's, with the third order multiplied by 1.06, the ratio of the two methods' cubic forces in one shaken supercell.", "The conductivity is the lattice's alone, with three-phonon, four-phonon and natural isotope scattering, and is a mean over directions unless one is named. Relaxation times were summed over a mesh of 29,791 wavevectors, except in the three lowest branches, which our own script summed over 6,000 distinct ones that crowd towards Γ. There the three- and four-phonon rates are interpolated, with the three-phonon ones near Γ calculated on meshes two and four times as fine. For longer waves than were calculated, both are taken to fall as the square of the frequency. What the full solution of the Boltzmann equation adds to the relaxation times' result was taken from a mesh of 9,261 wavevectors, and the tunnelling between branches was added."], "known_error": "This method missed our pass mark against measurements at 300 K. For 11 impurities that give few free carriers, r²SCAN's added thermal resistivity is typically off by a factor of 1.6, either way, where the mark was 1.5. The worst three are off by 2.5 to 3, and the conductivity itself typically by 22%. Of 21 pairs of their samples that differ clearly, 15 are in the right order. A twelfth impurity gave no result. The change in the force constants is cut off beyond the nearest atoms, in every method alike. Against r²SCAN's own forces for a frozen sound wave, on ten dopants, that put the bonds' part of the scattering off by about 10% in the middle of the acoustic band, and by a typical factor of 1.5 (2.7 at worst) at the lowest frequencies tested, either way. Against published calculations of 12 defects, r²SCAN's added resistivity is within 40% for nine. For three shallow dopants it's about two to four times smaller than theirs, which we haven't explained."}, "results": {"r²SCAN": {"mean_conductivity_at_300_K_W_per_m_K": {"pure": 2250, "1e17 per cm³": 2220, "1e18 per cm³": 2020, "1e19 per cm³": 1280, "1e20 per cm³": 387, "1e21 per cm³": 94.4}, "defects_per_cm3_that_lower_it_by": {"a tenth": 9.5e+17, "half": 1.4e+19}, "with_1e20_defects_per_cm3": {"fall_at_300_K_percent": 83, "added_thermal_resistivity_at_300_K_m_K_per_kW": 2.1, "conductivity_at_300_K_with_part_of_the_scattering_W_per_m_K": {"the change of mass alone": 511, "the change of the bonds alone": 592}, "other_conductivities_W_per_m_K": {"at 200 K": {"pure": 4770, "with_defects": 510}, "at 400 K": {"pure": 1540, "with_defects": 368}, "at 600 K": {"pure": 964, "with_defects": 341}, "with boundaries that limit free paths to 20 nm, at 300 K": {"pure": 77.9, "with_defects": 58.7}, "with boundaries that limit free paths to 100 nm, at 300 K": {"pure": 314, "with_defects": 145}, "with boundaries that limit free paths to 1000 nm, at 300 K": {"pure": 1220, "with_defects": 245}}, "below_which_half_of_the_heat_is_carried_by_relaxation_times_at_300_K": {"frequency_THz": {"pure": 14}, "free_path_nm": {"pure": 500}}, "mean_scattering_rates_of_phonons_at_300_K_per_ns": {"4 THz": {"by_the_defects": 15, "by_their_mass_alone": 6.7, "by_their_bonds_alone": 0.73, "in_the_pure_crystal": 4.3}, "6 THz": {"by_the_defects": 870, "by_their_mass_alone": 130, "by_their_bonds_alone": 4.3, "in_the_pure_crystal": 8.7}, "8 THz": {"by_the_defects": 150, "by_their_mass_alone": 890, "by_their_bonds_alone": 18, "in_the_pure_crystal": 13}, "12 THz": {"by_the_defects": 85, "by_their_mass_alone": 100, "by_their_bonds_alone": 220, "in_the_pure_crystal": 19}, "16 THz": {"by_the_defects": 160, "by_their_mass_alone": 60, "by_their_bonds_alone": 200, "in_the_pure_crystal": 21}, "24 THz": {"by_the_defects": 140, "by_their_mass_alone": 76, "by_their_bonds_alone": 120, "in_the_pure_crystal": 40}}}, "lowest_resonance": {"frequency_THz": 5.4}, "the_guest's_neighbours": [{"to": "3 C", "distance_Å": 1.88, "stretching_constant_eV_per_Å2": 33.7}, {"to": "1 C", "distance_Å": 1.9, "stretching_constant_eV_per_Å2": 31.4}], "C's_neighbours_in_the_pure_crystal": [{"to": "4 C", "distance_Å": 1.54, "stretching_constant_eV_per_Å2": 13.8}], "principal_stiffnesses_against_moving_that_atom_alone_eV_per_Å2": {"Sb": [49.6, 60.1, 60.1], "C in the pure crystal": [46.2, 46.2, 46.2]}}, "HSE06": {"no_result": "By the symmetry of its structure in HSE06, some of the guest's principal stiffnesses should be equal, but they came out 18% apart. So the force constants that HSE06 takes from r²SCAN don't fit that structure, and no values are given."}}, "agreement": "Fewer than two methods gave a result, so there's nothing to compare.", "structure": {"host": {"cell_in_Å": {"r²SCAN": {"a": 3.561}, "HSE06": {"a": 3.543}, "PBEsol": {"a": 3.555}}, "sites_in_r²SCAN": [["C", "8a", 0.125, 0.125, 0.125]], "origin_choice": 2, "starting_structure": "a measured one from the Crystallography Open Database"}, "the_guest's_place_in_r²SCAN_as_fractions_of_the_cell": [0.136, 0.114, 0.114], "nearby_atoms_in_r²SCAN_in_Å_from_the_guest_with_x_along_a_and_y_in_the_plane_of_a_and_b": [["Sb", 0.0, 0.0, 0.0], ["C", 1.05, -1.05, 1.16], ["C", 1.05, 1.16, -1.05], ["C", -1.16, -1.05, -1.05], ["C", -1.1, 1.1, 1.1], ["C", -0.07, -1.8, -1.8], ["C", 1.8, 0.07, -1.8], ["C", 1.8, -1.8, 0.07], ["C", -1.9, -1.81, 0.01], ["C", 1.81, 1.9, 0.01], ["C", -0.01, 1.9, -1.81], ["C", -1.9, 0.01, -1.81], ["C", -0.01, -1.81, 1.9], ["C", 1.81, 0.01, 1.9], ["C", -0.05, 1.87, 1.87], ["C", -1.87, 0.05, 1.87], ["C", -1.87, 1.87, 0.05]]}, "notes": {"on all the methods": ["These values are for this defect alone, spread at random, with no clusters or precipitates. The higher concentrations may be far more than the crystal can dissolve.", "Scattering by the defect's spin, or by its hopping between equivalent distortions, is left out.", "Spin–orbit coupling is left out.", "In r²SCAN, the added resistivity at 1e20 per cm³ changes by 1.3% without the finest mesh of wavevectors, by relaxation times, and by 9.7% if the second neighbours' own force constants come from the strain alone.", "The pure crystal's own force constants and scattering rates were calculated once beforehand, in 65 core-hours, which the runs below leave out."], "on r²SCAN": ["Its highest filled level lies only 0.27 eV below the lowest empty one of that spin. The force constants are sensitive to that gap, and phonons may also scatter by exciting the electrons, which is left out."]}, "run_times": ["r²SCAN relaxation in VASP, 2 runs (64 to 216 atoms): 295 to 1,044 s each on 32 vCPUs (AMD EPYC).", "r²SCAN relaxation in VASP (64 atoms): 56 s on 16 vCPUs (AMD EPYC).", "r²SCAN force constants in VASP (64 atoms): 965 s on 16 vCPUs (AMD EPYC).", "the change in the force constants, and the supercell's stability, 4 runs: 2 s each on 4 vCPUs (AMD EPYC).", "r²SCAN force constants in VASP, 5 runs (216 atoms): 740 to 1,399 s each on 32 vCPUs (AMD EPYC, Intel Xeon).", "the change in the force constants, matched between the supercells, 3 runs: 1 to 2 s each on 4 vCPUs (Intel Xeon).", "the T-matrix, and the Boltzmann equation in phono3py, 3 runs: 435 to 644 s each on 16 vCPUs (AMD EPYC).", "the scattering's phase shifts, for any resonances, 3 runs: 113 to 126 s each on 16 vCPUs (AMD EPYC).", "HSE06 relaxation in VASP, 2 runs (64 atoms): 401 to 497 s each on 16 vCPUs (AMD EPYC).", "HSE06 single point, with the orbitals' phases, in VASP (64 atoms): 253 s on 16 vCPUs (AMD EPYC).", "HSE06 force constants in VASP (64 atoms): 3,384 s on 16 vCPUs (AMD EPYC).", "PBEsol relaxation in VASP (64 atoms): 64 s on 16 vCPUs (AMD EPYC).", "PBEsol force constants in VASP (64 atoms): 446 s on 16 vCPUs (AMD EPYC)."]}